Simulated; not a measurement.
{"formula": "Li3BO3", "space_group": "P2_1/c", "property": "point defect", "of": {"defect": "O vacancy", "site": ["O", "4e", 0.4728, 0.1375, 0.4015]}, "method": {"name": "r²SCAN supercell at one k-point, searched from several starting structures in PBEsol, corrected for its size, and set against HSE06's band edges", "program": "VASP 6.6.1, with our DFT code for the band edges and the permittivity, and pydefect 0.10.1 for the correction", "known_error": "Seven anion vacancies' levels were 0.6 eV from measured ones on average; formation energies were 0.5 eV off for Schottky and Frenkel pairs, nearly all in halides, and a like calculation of neutral oxygen vacancies was 0.8 eV off."}, "notes": ["The remaining notes are on the crystal's structure and ground state.", "The gap in r²SCAN is typically 20 to 30% too narrow, by our tests."], "caution": "Some of these results are doubtful; see the notes after them.", "structure": {"cell": {"a": 3.24, "b": 9.143, "c": 8.272, "beta": 101}, "sites": [["Li", "4e", 0.0087, 0.2324, 0.4826], ["Li", "4e", 0.2239, 0.0231, 0.8879], ["Li", "4e", 0.4076, 0.5729, 0.8671], ["B", "4e", 0.302, 0.1861, 0.2458], ["O", "4e", 0.1363, 0.1736, 0.7215], ["O", "4e", 0.2725, 0.0935, 0.1118], ["O", "4e", 0.4728, 0.1375, 0.4015]], "relaxed_in": "r²SCAN", "starting_structure": "a measured one from the Crystallography Open Database"}, "values": {"host_band_gap_eV": 7.27, "stable_charges": [2, 1, 0, -1, -2], "transition_levels": [{"charges": "+2/+1", "above_valence_band_eV": 2.77, "below_conduction_band_eV": 4.5}, {"charges": "+1/0", "above_valence_band_eV": 3.42, "below_conduction_band_eV": 3.85}, {"charges": "0/-1", "above_valence_band_eV": 6.62, "below_conduction_band_eV": 0.65}, {"charges": "-1/-2", "above_valence_band_eV": 6.92, "below_conduction_band_eV": 0.35}], "formation_energy_with_fermi_level_at_valence_band_top_eV": {"+2": -4.59, "+1": -1.81, "0": 1.61, "-1": 8.23, "-2": 15.14}, "formation_energy_with_fermi_level_in_mid_gap_eV": 1.61, "growth_for_these_energies": {"favours_the_defect": "most", "chemical_potentials_from_elements_at_0_K_eV": {"O": -5.19}, "in_equilibrium_with": ["solid LiB₃ from the Materials Project", "solid Li₂O from the Materials Project"]}, "opposite_growth": {"chemical_potentials_from_elements_at_0_K_eV": {"O": -1.1}, "in_equilibrium_with": ["O₂ gas at 1000 K and 1 bar"], "adds_to_formation_energy_eV": 4.09}, "unpaired_electrons": {"+2": 0, "+1": 1, "0": 0, "-1": 1, "-2": 0}, "capture_of_a_carrier": {"charge_before": 1, "captures": "electron", "zero_phonon_line_eV": 3.85, "relaxation_energy_eV": 1.56, "mean_phonon_energy_meV": 92, "huang_rhys_factor": 17.0, "classical_barrier_to_nonradiative_capture_eV": 0.84, "emission_peak_if_radiative_eV": 2.29, "emission_width_at_300_K_eV": 0.92}}, "ground_state": {"method": "r²SCAN", "program": "our DFT code", "energy_above_hull_meV_per_atom": 0, "magnetic_order": "none"}, "notes_on_the_results": {"notes": ["Charges from +2 to −2 were calculated, in a supercell of 112 atoms whose images lie 9.5 Å apart. There, at one mean-value k-point, away from Γ, VASP relaxed eleven defect structures with PBEsol, and then, with r²SCAN, the best at each charge that the defect held. A relaxation stops, often at its first step in the second functional, once it is predicted to gain under 4 meV more in the first or 8 meV in the second, and that gain is counted. One that runs out of steps may have up to 50 meV left. The size correction (after Kumagai and Oba) uses a static permittivity of 5.3 to 8.5 by axis. Of three sites it is on the one that is lowest at a charge of +2, by 0.03 and 0.28 eV in PBEsol. Its other charges were started only there, and on another site its levels may differ.", "Aligned by the mean electrostatic potential, HSE06's valence-band top lies 0.88 eV below r²SCAN's, and its conduction-band bottom 0.26 eV above r²SCAN's, whose gap is 6.13 eV with the supercell's settings. Unless it is said below, a deep level stays put while those edges move, so its depth changes by that edge's shift.", "At a charge of +2, its nearest B (at first 1.37 Å away) moves about 0.3 Å outwards. At a charge of +1, with one unpaired electron and 62% of the atoms' spin on one B and one O, its nearest B (at first 1.37 Å away) moves about 0.05 Å outwards. At a charge of 0, its nearest B (at first 1.37 Å away) moves about 0.1 Å inwards. At a charge of −1, with one unpaired electron and 39% of the atoms' spin on one B, its nearest B (at first 1.37 Å away) moves about 0.2 Å inwards. At a charge of −2, its nearest B (at first 1.37 Å away) moves about 0.1 Å inwards.", "At a charge of +1 the defect can capture an electron from the conduction-band bottom, which frees 3.85 eV. The atoms then move, by 1.6 amu^½ Å in mass-weighted distance, and give 1.56 eV to phonons, so the emission peaks at 2.29 eV. Of that relaxation, 0.49 eV is the correction for the cell's size, mostly for the ions' polarisation beyond it. The motion and its forces are only those within the cell. By the forces that set off that motion, the phonons' mean energy is 92 meV, and so the Huang–Rhys factor is 17. That makes the band 0.89 eV wide at half its height in the cold, and 0.92 eV at 300 K. The two states' parabolas cross 0.84 eV up, which is the classical barrier to capture without light. Any error in HSE06's gap passes into these energies. Stiff modes rule the phonons' mean energy, so the Huang–Rhys factor is a lower bound. The electron is taken from its band's edge, though by this method it first traps itself in this crystal, by 1.02 eV, which would lower the zero-phonon line by as much. In our tests in GaN, this method's emission peaks were 0.15 to 0.9 eV too low.", "O₂ is taken as no richer than at 1000 K and 1 bar, and all else is at 0 K. With the Fermi level less than 2.29 eV above the valence-band top its energy is below zero, so it would form until it had pushed the Fermi level back.", "By this method, the last electron at a charge of −1 and −2 is bound hardly more deeply, if at all, than one that traps itself in the perfect crystal, which gains 1.02 eV with its self-interaction avoided. So it may belong or pass to the host, and those charges may not be stable. HSE06 often makes so wide a gap too narrow, by a few tenths of an eV or, in the widest, by over 2 eV, so levels may lie further from one edge or both than is given, and one just inside the true gap may be missed. The edges' error also passes into the formation energies of charged states, and of those with a shallow or localised carrier."]}, "run_times": {"this_property": ["Our DFT code, r²SCAN single point (28 atoms, 48 k-points): 10 s on 4 vCPUs (AMD EPYC).", "Our DFT code, HSE06 single point (28 atoms, 20 k-points): 38 s on 16 vCPUs (AMD EPYC).", "Our DFT code, r²SCAN single point with band energies (28 atoms, 108 k-points, bands at 4 k-points): 7 s on 16 vCPUs (AMD EPYC).", "Our DFT code, r²SCAN DFPT Γ-point phonons, permittivity and Born charges with their ground state (28 atoms, 48 k-points, further k-points of its own for the field's response): 37 s on 16 vCPUs (AMD EPYC).", "pydefect, finite-size charge corrections, 15 runs: 2 to 4 s each on 4 vCPUs, summing to 33 s.", "Its runs, timed or not, include those on the perfect crystal, and any on an element, but not those behind its hull of competing phases."]}}